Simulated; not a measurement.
{"series": "A metal's adatom takes a ligand from the terrace and desorbs (the metal and its face: Mo on Mo(110); the element that it takes: F; the atoms of that element that it already has: 0; the atoms of that element on the cell's terrace: 1)", "what_changes": "its other ligands, which are O atoms", "about": "These values are gathered from the members' own records, and the series may have further members that aren't given here. A pair of members is compared in the methods that have both. The methods disagree on it if two put it in opposite orders, each by more than any stated margin, and it's otherwise too close to tell if one is within that margin. Signs are counted likewise. A percentage is null where the mean size is within the margin. Agreement between methods doesn't show that they're right.", "quantities": [{"quantity": "the barrier to the ligand's uptake, from the lowest earlier minimum, in eV", "methods_and_checks": ["Plane-wave PAW DFT on slabs in the DFT code, with no zero-point terms. A learned potential proposed the structures, r²SCAN+rVV10 converged them, and any other method is a single point on those. This sort of step hasn't been checked against measurements. In a related check of 14 measured bonds of H, O, Cl and I atoms to metals, r²SCAN+rVV10 overbound by a mean 12% (28% in the four with a halogen), where RPBE erred by 5%. RPBE has no dispersion term, so can put a state that dispersion binds, as it does a large adsorbed molecule, far too high. The methods' agreement is therefore also counted without it. Each member's path starts from just one arrangement. So a difference of several tenths of an eV, or as much as a barrier itself, may only reflect the side from which the ligand comes, or a missed path."], "members": [{"member": "0", "note": "Its own record lists a doubt. Its path ends 0.31 eV above the lowest adsorbed product found.", "r²SCAN+rVV10": 0.51, "rev-vdW-DF2": 0.41, "RPBE": 0.31}, {"member": "1", "note": "Its own record lists a doubt. The barrier counts from before a move of 2.8 Å to the path's start, whose own saddle wasn't located. ", "r²SCAN+rVV10": 0.43, "rev-vdW-DF2": 0.34, "RPBE": 0.28}, {"member": "2", "note": "Its own record lists a doubt. It counts from a form of the surface 0.12 eV below the prepared one. One of its adsorbed product's ligands still sits in a hollow of the terrace. The barrier counts from before a move of 2.6 Å to the path's start, whose own saddle wasn't located. Its path ends 0.46 eV above the lowest adsorbed product found. ", "r²SCAN+rVV10": 0.72, "rev-vdW-DF2": 0.65, "RPBE": 0.56}], "agreement": {"margin": 0.03, "all methods but RPBE": {"on_each_member's_sign": {"agree": 3, "disagree": 0}, "on_each_pair's_order": {"agree": 3, "disagree": 0}}, "all methods": {"on_each_member's_sign": {"agree": 3, "disagree": 0}, "on_each_pair's_order": {"agree": 2, "disagree": 0, "too_close_to_tell": 1}}, "rev-vdW-DF2 against r²SCAN+rVV10": {"on_each_member's_sign": {"agree": 3, "disagree": 0}, "on_each_pair's_order": {"agree": 3, "disagree": 0}, "mean_difference": -0.0867, "mean_absolute_difference_as_percent_of_the_mean_size": 15.7, "mean_absolute_difference_in_changes_between_members_as_percent_of_their_mean_size": 10.3}, "RPBE against r²SCAN+rVV10": {"on_each_member's_sign": {"agree": 3, "disagree": 0}, "on_each_pair's_order": {"agree": 2, "disagree": 0, "too_close_to_tell": 1}, "mean_difference": -0.17, "mean_absolute_difference_as_percent_of_the_mean_size": 30.7, "mean_absolute_difference_in_changes_between_members_as_percent_of_their_mean_size": 17.2}}}, {"quantity": "the reaction energy of the ligand's uptake, to the lowest adsorbed product found, in eV", "methods_and_checks": ["Plane-wave PAW DFT on slabs in the DFT code, with no zero-point terms. A learned potential proposed the structures, r²SCAN+rVV10 converged them, and any other method is a single point on those. This sort of step hasn't been checked against measurements. In a related check of 14 measured bonds of H, O, Cl and I atoms to metals, r²SCAN+rVV10 overbound by a mean 12% (28% in the four with a halogen), where RPBE erred by 5%. RPBE has no dispersion term, so can put a state that dispersion binds, as it does a large adsorbed molecule, far too high. The methods' agreement is therefore also counted without it."], "members": [{"member": "0", "note": "Its own record lists a doubt.", "r²SCAN+rVV10": -0.12, "rev-vdW-DF2": -0.17, "RPBE": -0.42}, {"member": "1", "note": "Its own record lists a doubt.", "r²SCAN+rVV10": -0.33, "rev-vdW-DF2": -0.44, "RPBE": -0.65}, {"member": "2", "note": "Its own record lists a doubt. It counts from a form of the surface 0.12 eV below the prepared one. One of its adsorbed product's ligands still sits in a hollow of the terrace.", "r²SCAN+rVV10": 0.09, "rev-vdW-DF2": 0.01, "RPBE": -0.23}], "agreement": {"margin": 0.03, "all methods but RPBE": {"on_each_member's_sign": {"agree": 2, "disagree": 0, "too_close_to_tell": 1}, "on_each_pair's_order": {"agree": 3, "disagree": 0}}, "all methods": {"on_each_member's_sign": {"agree": 2, "disagree": 1}, "on_each_pair's_order": {"agree": 3, "disagree": 0}}, "rev-vdW-DF2 against r²SCAN+rVV10": {"on_each_member's_sign": {"agree": 2, "disagree": 0, "too_close_to_tell": 1}, "on_each_pair's_order": {"agree": 3, "disagree": 0}, "mean_difference": -0.08, "mean_absolute_difference_as_percent_of_the_mean_size": 44.4, "mean_absolute_difference_in_changes_between_members_as_percent_of_their_mean_size": 14.3}, "RPBE against r²SCAN+rVV10": {"on_each_member's_sign": {"agree": 2, "disagree": 1}, "on_each_pair's_order": {"agree": 3, "disagree": 0}, "mean_difference": -0.313, "mean_absolute_difference_as_percent_of_the_mean_size": 174.1, "mean_absolute_difference_in_changes_between_members_as_percent_of_their_mean_size": 4.8}}}, {"quantity": "the desorption energy of the lowest adsorbed product found, in eV", "methods_and_checks": ["Plane-wave PAW DFT on slabs in the DFT code, with no zero-point terms. A learned potential proposed the structures, r²SCAN+rVV10 converged them, and any other method is a single point on those. This sort of step hasn't been checked against measurements. In a related check of 14 measured bonds of H, O, Cl and I atoms to metals, r²SCAN+rVV10 overbound by a mean 12% (28% in the four with a halogen), where RPBE erred by 5%. RPBE has no dispersion term, so can put a state that dispersion binds, as it does a large adsorbed molecule, far too high. The methods' agreement is therefore also counted without it."], "members": [{"member": "0", "note": "Its own record lists a doubt.", "r²SCAN+rVV10": 5.16, "rev-vdW-DF2": 5.72, "RPBE": 4.77}, {"member": "1", "note": "Its own record lists a doubt.", "r²SCAN+rVV10": 5.59, "rev-vdW-DF2": 5.6, "RPBE": 4.37}, {"member": "2", "note": "Its own record lists a doubt. One of its adsorbed product's ligands still sits in a hollow of the terrace.", "r²SCAN+rVV10": 5.7, "rev-vdW-DF2": 5.31, "RPBE": 3.8}], "agreement": {"margin": 0.03, "all methods but RPBE": {"on_each_member's_sign": {"agree": 3, "disagree": 0}, "on_each_pair's_order": {"agree": 0, "disagree": 3}}, "all methods": {"on_each_member's_sign": {"agree": 3, "disagree": 0}, "on_each_pair's_order": {"agree": 0, "disagree": 3}}, "rev-vdW-DF2 against r²SCAN+rVV10": {"on_each_member's_sign": {"agree": 3, "disagree": 0}, "on_each_pair's_order": {"agree": 0, "disagree": 3}, "mean_difference": 0.06, "mean_absolute_difference_as_percent_of_the_mean_size": 5.8, "mean_absolute_difference_in_changes_between_members_as_percent_of_their_mean_size": 175.9}, "RPBE against r²SCAN+rVV10": {"on_each_member's_sign": {"agree": 3, "disagree": 0}, "on_each_pair's_order": {"agree": 0, "disagree": 3}, "mean_difference": -1.17, "mean_absolute_difference_as_percent_of_the_mean_size": 21.3, "mean_absolute_difference_in_changes_between_members_as_percent_of_their_mean_size": 279.6}}}, {"quantity": "the reaction energy, to the product in the gas, in eV", "methods_and_checks": ["Plane-wave PAW DFT on slabs in the DFT code, with no zero-point terms. A learned potential proposed the structures, r²SCAN+rVV10 converged them, and any other method is a single point on those. This sort of step hasn't been checked against measurements. In a related check of 14 measured bonds of H, O, Cl and I atoms to metals, r²SCAN+rVV10 overbound by a mean 12% (28% in the four with a halogen), where RPBE erred by 5%. RPBE has no dispersion term, so can put a state that dispersion binds, as it does a large adsorbed molecule, far too high. The methods' agreement is therefore also counted without it."], "members": [{"member": "0", "note": "Its own record lists a doubt.", "r²SCAN+rVV10": 5.04, "rev-vdW-DF2": 5.55, "RPBE": 4.35}, {"member": "1", "note": "Its own record lists a doubt.", "r²SCAN+rVV10": 5.25, "rev-vdW-DF2": 5.16, "RPBE": 3.71}, {"member": "2", "note": "Its own record lists a doubt. It counts from a form of the surface 0.12 eV below the prepared one. One of its adsorbed product's ligands still sits in a hollow of the terrace.", "r²SCAN+rVV10": 5.79, "rev-vdW-DF2": 5.31, "RPBE": 3.57}], "agreement": {"margin": 0.03, "all methods but RPBE": {"on_each_member's_sign": {"agree": 3, "disagree": 0}, "on_each_pair's_order": {"agree": 1, "disagree": 2}}, "all methods": {"on_each_member's_sign": {"agree": 3, "disagree": 0}, "on_each_pair's_order": {"agree": 0, "disagree": 3}}, "rev-vdW-DF2 against r²SCAN+rVV10": {"on_each_member's_sign": {"agree": 3, "disagree": 0}, "on_each_pair's_order": {"agree": 1, "disagree": 2}, "mean_difference": -0.02, "mean_absolute_difference_as_percent_of_the_mean_size": 6.7, "mean_absolute_difference_in_changes_between_members_as_percent_of_their_mean_size": 132.0}, "RPBE against r²SCAN+rVV10": {"on_each_member's_sign": {"agree": 3, "disagree": 0}, "on_each_pair's_order": {"agree": 0, "disagree": 3}, "mean_difference": -1.48, "mean_absolute_difference_as_percent_of_the_mean_size": 27.7, "mean_absolute_difference_in_changes_between_members_as_percent_of_their_mean_size": 204.0}}}]}